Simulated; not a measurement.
{"formula": "Nd2O2(O2)", "space_group": "C2/m", "property": "Seebeck coefficient against doping and temperature", "of": {"carriers": "holes"}, "method": {"name": "Boltzmann equation at a constant relaxation time, on r²SCAN's bands with spin–orbit coupling", "program": "VASP 6.6.1 and BoltzTraP2 26.3.1", "known_error": "In our only tests with gaps over 1 eV in r²SCAN, on three oxides and TiCoSb, whose gaps reach 2.2 eV, it fell short of all 14 measured coefficients, typically by a third."}, "notes": ["The bands are VASP's, with its own PAW files, since our DFT code can't give spin–orbit coupling with the PAW files that we made to hold 4f in the core. So their gap without the coupling can differ from the ground state's.", "BoltzTraP2 interpolated the bands from 403 k-points that symmetry leaves distinct, and misses further points near the edges by about 1 meV.", "Each mass is that of one parabolic band with as many holes and the same conductivity or Seebeck coefficient.", "The values without an axis are for grains of all orientations side by side. In so low a symmetry the axes are the conductivity's principal ones, which are found anew at each doping and temperature.", "While one sign of carrier conducts, the coefficient depends on how the relaxation time changes with energy, and not on its length. The second set of values has scattering in proportion to the density of states, which in doped crystals missed measurements by more, nearly always falling short, and sometimes had the wrong sign.", "Doping only moves the Fermi level in the static crystal's bands, which is crude at 10²¹ per cm³. Phonon drag and polarons are left out, and whether the crystal can be so doped or so heated isn't calculated.", "The remaining notes are on the crystal's structure and ground state.", "Nd is calculated as trivalent, with its 4f electrons held in the core, so their moment and levels are left out. Its PAW file is pslibrary's, regenerated with an added f projector that was set by agreement with VASP.", "The gap in r²SCAN is usually too narrow, but the 4f levels that are left out, above all Pr's and Tb's, can really lie inside a wide gap, and make the real one narrower still."], "caution": "Some of these results are doubtful; see the notes after them.", "values": {"net_doping_per_cm3": [1e+18, 1e+19, 1e+20, 1e+21], "seebeck_coefficient_microvolt_per_K": {"300 K": [679, 481, 290, 138], "600 K": [797, 599, 402, 215], "900 K": [847, 649, 451, 256]}, "seebeck_coefficient_with_scattering_by_density_of_states_microvolt_per_K": {"300 K": [589, 391, 199, 40], "600 K": [706, 507, 311, 130], "900 K": [777, 579, 381, 193]}, "seebeck_coefficient_by_axis_microvolt_per_K": {"best conducting": {"300 K": [680, 482, 291, 138], "600 K": [792, 593, 396, 207], "900 K": [835, 637, 439, 243]}, "second": {"300 K": [675, 478, 287, 145], "600 K": [810, 612, 415, 230], "900 K": [864, 666, 468, 273]}, "third": {"300 K": [680, 482, 289, 125], "600 K": [791, 593, 396, 211], "900 K": [857, 659, 461, 270]}}, "conductivity_over_relaxation_time_1e18_per_ohm_m_s": {"300 K": [0.016, 0.16, 1.5, 13], "600 K": [0.01, 0.1, 1.0, 9.1], "900 K": [0.0076, 0.076, 0.75, 7.1]}, "conductivity_over_relaxation_time_by_axis_1e18_per_ohm_m_s": {"best conducting": {"300 K": [0.028, 0.28, 2.7, 22], "600 K": [0.018, 0.18, 1.7, 16], "900 K": [0.013, 0.13, 1.3, 12]}, "second": {"300 K": [0.014, 0.14, 1.3, 11], "600 K": [0.0092, 0.092, 0.91, 8.4], "900 K": [0.0074, 0.074, 0.73, 7.0]}, "third": {"300 K": [0.006, 0.06, 0.58, 4.5], "600 K": [0.0037, 0.037, 0.36, 3.1], "900 K": [0.0028, 0.028, 0.27, 2.6]}}, "fermi_level_below_the_valence_band_top_eV": {"300 K": [-0.14, -0.08, -0.01, 0.07], "600 K": [-0.35, -0.23, -0.11, 0.02], "900 K": [-0.59, -0.41, -0.23, -0.05]}, "conductivity_mass_in_electron_masses": {"300 K": [1.8, 1.8, 1.8, 2.2], "600 K": [2.8, 2.8, 2.8, 3.1], "900 K": [3.7, 3.7, 3.7, 4.0]}, "seebeck_mass_in_electron_masses": {"300 K": [4.2, 4.2, 4.3, 5.4], "600 K": [5.3, 5.3, 5.3, 5.5], "900 K": [5.2, 5.2, 5.2, 5.1]}, "highest_power_factor_over_relaxation_time_1e10_W_per_m_K2_s": {"300 K": 24, "600 K": 42, "900 K": 47}, "doping_at_that_power_factor_per_cm3": {"300 K": 1e+21, "600 K": 1e+21, "900 K": 1e+21}, "seebeck_coefficient_at_that_power_factor_microvolt_per_K": {"300 K": 138, "600 K": 215, "900 K": 256}, "gap_of_these_bands_eV": 4.05}, "structure": {"cell": {"a": 6.719, "b": 4.035, "c": 6.518, "beta": 97.93}, "sites": [["Nd", "4i", 0.1984, 0, 0.2311], ["O", "4i", 0.1525, 0, 0.8583], ["O", "4i", 0.4226, 0, 0.5714]], "relaxed_in": "r²SCAN", "starting_structure": "a calculated one from the Materials Project"}, "ground_state": {"method": "r²SCAN", "program": "our DFT code", "energy_above_hull_meV_per_atom": 0, "magnetic_order_without_4f_moments": "none"}, "notes_on_the_results": {"notes": ["The bands have a gap of 4.05 eV, against a gap of 4.06 eV without spin–orbit coupling. The 4f electrons of Nd are held in the core. That leaves out their moments, which would scatter the carriers, and their levels, which may lie in the gap and trap them.", "Within 0.3 eV of their top, the valence bands have maxima at the zone-boundary point k = (0.5, 0.5, −0.5) (2 valleys), at a point near k = (0.72, 0, −0.58) (2 valleys, 0.08 eV lower) and at the zone-boundary point k = (1, 0, −0.5) (one valley, 0.18 eV lower). Here k is in the reciprocal axes of the conventional cell. Valleys with a barrier of under 15 meV between them count as one.", "The highest power factor is sought among the dopings of 10¹⁷ to 10²¹ per cm³ that give the coefficient the carriers' own sign, and leave the Fermi level within 0.5 eV of the gap. At 300, 600 and 900 K it is still rising at one of those limits."]}, "run_times": {"this_property": ["VASP, r²SCAN single point, 2 runs (6 atoms): 24 s (64 k-points, light settings) and 78 s (256 k-points) on 4 vCPUs (AMD EPYC).", "VASP, r²SCAN single point with band energies (6 atoms, 108 k-points, bands at 274 k-points): 3.8 min on 4 vCPUs (AMD EPYC).", "VASP, r²SCAN+SOC single point with band energies, 2 runs (6 atoms, 108 k-points): 6.4 min (bands at 140 k-points) and 11 min (bands at 303 k-points) on 16 vCPUs (Intel Xeon).", "BoltzTraP2, band interpolation and Boltzmann transport (6 atoms, 6 bands, 403 irreducible k-points): 6 s on 4 vCPUs (Intel Xeon).", "BoltzTraP2, band interpolation and search for valleys (6 atoms, 6 bands, 403 irreducible k-points): 3 s on 4 vCPUs (Intel Xeon).", "Together these used 4.9 vCPU-hours."]}}